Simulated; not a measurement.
{"formula": "AgPS3", "space_group": "P4_2/mnm", "property": "electric field gradients and quadrupole couplings", "method": {"name": "r²SCAN+rVV10", "program": "dft", "known_error": "In our tests on 74 crystals, 83 quadrupole couplings of various elements lay typically 10% from the measured ones, and within 25% four times in five, though small ones can be far off."}, "notes": ["The gradients are for atoms at rest. Vzz is the tensor's principal value of largest size. A coupling is the size of eQVzz/h, for the isotope's tabulated quadrupole moment Q (Stone, IAEA, INDC(NDS)-0833, 2021). A site's number counts its element's sites in the structure's order.", "The remaining notes are on the crystal's structure and ground state.", "r²SCAN+rVV10 puts Cu's and Ag's filled d levels too high, so such a compound's gap is typically 0.6 to 1.1 eV too narrow, and can close."], "caution": "The crystal's structure or ground state is in some doubt; see the notes after the results.", "values": {"sites": {"Ag": {"Vzz_1e21_V_per_m2": -5.65, "asymmetry": 0.0}, "P": {"Vzz_1e21_V_per_m2": -2.9, "asymmetry": 0.46}, "S1": {"Vzz_1e21_V_per_m2": -22.6, "asymmetry": 0.59, "Vzz_axis": "at right angles to c", "isotope": "33S", "quadrupole_coupling_size_MHz": 38.0, "highest_NQR_line_MHz": 20.0}, "S2": {"Vzz_1e21_V_per_m2": 18.2, "asymmetry": 0.16, "Vzz_axis": "towards a neighbouring P", "isotope": "33S", "quadrupole_coupling_size_MHz": 30.5, "highest_NQR_line_MHz": 15.3}}}, "structure": {"cell": {"a": 5.345, "c": 16.301}, "sites": [["Ag", "4d", 0, 0.5, 0.25], ["P", "4e", 0, 0, 0.0878], ["S", "4f", 0.2074, 0.2074, 0], ["S", "8j", 0.2678, 0.2678, 0.3526]], "relaxed_in": "r²SCAN+rVV10", "starting_structure": "a guess, made by putting other elements into another crystal's structure, and relaxing or resizing it with learned potentials"}, "ground_state": {"method": "r²SCAN+rVV10", "program": "dft", "energy_above_hull_meV_per_atom": 21, "magnetic_order": "none"}, "notes_on_the_results": {"notes": ["By Löwdin's projections, S1's p orbital along the axis of Vzz holds 1.82 electrons, and the two across it 1.25 each on average; S2's p orbital along the axis of Vzz holds 1.18 electrons, and the two across it 1.74 each on average. These counts move charge from anions to cations, so they compare only between sites with like neighbours, and to about 0.03 electron. In our tests such counts followed large changes of a gradient, but not always those of about 10%.", "The remaining notes are on the crystal's structure and ground state.", "The crystal lies 21 meV per atom above another structure of this formula, a measured one (COD 2105351) in space group C2/m."]}, "run_times": {"this_property": ["r²SCAN+rVV10 single point with electric field gradients (20 atoms, 100 k-points): 8 s on 16 vCPUs (AMD EPYC).", "r²SCAN+rVV10 single point (20 atoms, 100 k-points): 12 s on 16 vCPUs (AMD EPYC).", "Together these used 5.3 vCPU-minutes."]}}